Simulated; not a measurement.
{"formula": "La12Ni6Te", "space_group": "Im-3", "property": "relaxed structure and formation energy", "method": {"name": "r²SCAN", "program": "dft", "known_error": "On alloys and other crystals with few anions or none in our tests, it missed measured formation enthalpies by 0.05 eV per atom and volumes by 1.5% on average. Its competing phases and elements may have used any of our builds. Put on one zero, their energies agreed within 0.13 meV per atom in nine of ten, but about one magnetic run in fifty ended in another state."}, "notes": ["A learned potential took the relaxation's first steps, and DFT finished it. No distortion of lower symmetry was looked for, except any that an order of spins or orbitals brings, so the crystal may be unstable against one.", "The values with spin–orbit coupling rest on a further run, with no atom moved. All the others leave it out.", "The hull is built from a list of measured and predicted phases of these elements, in the same method. Most of those were relaxed by a learned potential and then loosely by DFT, which in a few left the potential's cell as it was.", "In our tests the cohesive energies of 22 transition metals missed by 0.4 eV per atom on average, and a compound carries its elements' errors in proportion.", "The states at the Fermi level are averaged over about 0.1 eV.", "Our list of phases has no other structure of this formula, so none was compared."], "caution": "Some of these results are doubtful; see the notes after them.", "structure": {"cell": {"a": 10.282}, "sites": [["La", "24g", 0, 0.1839, 0.3154], ["Ni", "12e", 0.1241, 0, 0.5], ["Te", "2a", 0, 0, 0]], "relaxed_in": "r²SCAN", "before_relaxation": {"source": "a calculated one from the Alexandria database", "space_group": "Im-3", "cell": {"a": 10.28}, "sites": [["La", "24g", 0, 0.1837, 0.3131], ["Ni", "12e", 0.1241, 0, 0.5], ["Te", "2a", 0, 0, 0]]}}, "values": {"formation_energy_eV_per_atom": -0.362, "energy_above_hull_meV_per_atom": 25, "cohesive_energy_eV_per_atom": 4.43, "band_gap_eV": 0.0, "states_at_fermi_level_per_eV_per_atom": 1.25, "unenhanced_sommerfeld_coefficient_mJ_per_K2_per_mol_of_atoms": 2.94, "density_g_per_cm3": 6.56, "volume_Å3_per_atom": 28.6, "magnetic_order": "none", "kind_of_order_is_decided_in_this_method": false, "list_of_orders": [{"order": "parallel spins", "energy_meV_per_magnetic_atom": -1.8}, {"order": "no moments", "energy_meV_per_magnetic_atom": 0}], "formation_energy_with_spin_orbit_eV_per_atom": -0.363, "band_gap_with_spin_orbit_eV": 0.0, "states_at_fermi_level_with_spin_orbit_per_eV_per_atom": 1.21, "dimensions_of_bonding": 3, "is_polar": false, "nearest_neighbours_Å": {"Ni–Ni": 2.55, "La–Ni": 2.74, "La–Te": 3.75}, "neighbours": {"La": "3 Ni (1 at 2.74 and 2 at 2.97 Å), 1 Te at 3.75 Å and 10 La at 3.76 to 3.99 Å [1 more Ni at 3.80 Å]", "Ni": "1 Ni at 2.55 Å and 6 La (2 at 2.74 and 4 at 2.97 Å)", "Te": "12 La at 3.75 Å [TeLa₁₂ icosahedron]"}, "lowest_mixture_of_other_formulas": [{"formula": "La7Ni3", "space_group": "P6_3mc", "share_of_atoms": 0.658, "formation_energy_eV_per_atom": -0.2, "structure_is_from": "the Materials Project"}, {"formula": "LaNi", "space_group": "Cmcm", "share_of_atoms": 0.237, "formation_energy_eV_per_atom": -0.264, "structure_is_from": "the Materials Project"}, {"formula": "LaTe", "space_group": "Fm-3m", "share_of_atoms": 0.105, "formation_energy_eV_per_atom": -1.836, "structure_is_from": "the Materials Project"}], "energy_above_that_mixture_meV_per_atom": 25}, "notes_on_the_results": {"notes": ["The formation energy is relative to double hcp La, ferromagnetic fcc Ni and trigonal Te.", "The relaxed crystal is itself among the listed phases, one from Alexandria.", "The magnetic order is undecided, since the lowest states are too close to rank with confidence. One of them has a net moment of 1.9 μB per formula unit, and the values are for another.", "No state is clearly lower than this one, of those found from eight collinear starts. The list's distances and energies, per La, are from rougher runs with fewer k-points, on the structure relaxed from parallel spins. With the full k-points, and relaxed only where that promised a gain, this state lies 0.1 meV per La above parallel spins. That is so slight that the simpler state is shown by convention."]}, "run_times": {"relaxation_and_ground_state": ["The learned potential PET-OMat, first guess at the structure, which DFT may not use (19 atoms): 10 s on 4 vCPUs (Intel Xeon).", "r²SCAN single point, 13 runs: from 18 s (19 atoms, 4×4×4 k-mesh, light settings) to 8.6 min (19 atoms, 4×4×4 k-mesh, spin-polarised, light settings) on 4 vCPUs, summing to 30 min.", "r²SCAN single point, 8 runs: from 18 s (19 atoms, 6×6×6 k-mesh) to 74 s (19 atoms, 4×4×4 k-mesh, spin-polarised, light settings) on 16 vCPUs, summing to 5.9 min.", "r²SCAN relaxation (19 atoms, 5×5×5 k-mesh, spin-polarised, 5 steps): 33 s on 16 vCPUs (AMD EPYC).", "r²SCAN relaxation (19 atoms, 5×5×5 k-mesh, spin-polarised, 5 steps): 2.5 min on 4 vCPUs (Intel Xeon 6975P-C).", "r²SCAN single point with band energies (19 atoms, 5×5×5 k-mesh, bands at 35 k-points): 14 s on 16 vCPUs (AMD EPYC).", "r²SCAN single point with density of states (19 atoms, 32 k-points, 256-point k-mesh for the density of states): 57 s on 4 vCPUs (Intel Xeon Platinum 8259CL).", "r²SCAN+SOC single point with density of states (19 atoms, 32 k-points, 256-point k-mesh for the density of states): 3.8 min on 4 vCPUs (Intel Xeon Platinum 8488C).", "Together these used 4.3 vCPU-hours."]}}